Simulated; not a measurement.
{"formula": "Y3Fe5O12", "space_group": "Ia-3d", "property": "the electronic and static permittivities, Born charges and optical vibrations at Γ", "method": {"name": "the dielectric response, starting from the crystal as relaxed in LDA", "program": "our DFT code", "as_run": ["Our DFT code calculated the response to a field and the vibrations at Γ by perturbation theory in LDA, for the relaxed crystal, in its magnetic order. The k-mesh may be coarse for the vibrations. It wasn't refined further, since a small error in their forces would change the static permittivity by under 4%."], "in_general": "Perturbation theory gives the electronic permittivity and, except in most magnets, the Born charges. Where it can't take the ground state's functional, another stands in. Harmonic vibrations give the ions' part. Against measurements, r²SCAN's electronic permittivity was typically 5% off (HSE06's 2%), at worst 31% high or 66% low, and the top frequency 3%. Across 120 crystals, r²SCAN's static permittivity was typically 4% off below 20, and 21% above. Our DFT code gives the electrons' response and force constants. A repeat uses VASP. Our own scripts take slopes where runs give only forces or Berry phases, impose symmetry and sum rules, find the modes, and apply Gonze and Lee's formulas.", "caveats": ["In our tests r²SCAN's ε∞ was 7% above measurement in GaAs, but 29% in Cu₂O, whose band edge has d states."]}, "caution": "Some of these results are doubtful; see the notes after them.", "values": {"electronic_permittivity": null, "static_permittivity": null, "refractive_index": null, "birefringence": null, "lowest_optical_vibration_at_Γ_in_cm⁻¹": null, "highest_vibration_at_Γ_without_the_longitudinal_shift_in_cm⁻¹": null, "highest_vibration_at_Γ_with_the_longitudinal_shift_in_cm⁻¹": null}, "structure": {"cell": {"a": 12.087}, "sites": [["Y", "24c", 0.125, 0, 0.25], ["Fe", "16a", 0, 0, 0], ["Fe", "24d", 0.375, 0, 0.25], ["O", "96h", 0.028, 0.0569, 0.6493]], "relaxed_in": "LDA", "starting_structure": "a measured one from the Crystallography Open Database"}, "notes_on_the_results": {"notes": ["Our DFT code calculated the response to a field and the vibrations at Γ by perturbation theory in LDA, for the relaxed crystal, in its magnetic order. The k-mesh may be coarse for the vibrations. It wasn't refined further, since a small error in their forces would change the static permittivity by under 4%.", "This tool's values are printed only as calculated, and are too unsure to count as results. In LDA the least direct gap is only 0.14 eV, under our limit of 0.3 eV, below which the response to a field may not be converged.", "Electronic permittivity ε∞, with the ions held: 15.97. Well below the gap and above the vibrations, the mean gives a refractive index of 3.996. In LDA, whose gaps are usually too narrow, the least direct gap is only 0.14 eV, so the index and the figures that follow from it may be too large. In our tests r²SCAN's ε∞ was 7% above measurement in GaAs, but 29% in Cu₂O, whose band edge has d states.", "Born charges in e, as means over directions: Y +3.94, Fe1 +6.12 (principal values +5.40, +6.48 and +6.48), Fe2 +2.36 (principal values +1.70, +1.70 and +3.68), O −2.59 (principal values −3.64, −2.14 and −2.00).", "Static permittivity, with the ions free and the cell held: 32.9. Of the 17.0 that the ions add to the mean, 4.11 comes from the vibration at 310 cm⁻¹ (kinetic energy 71% O and 21% Fe), 3.63 from that at 297 cm⁻¹ (87% O) and 3.35 from that at 247 cm⁻¹ (74% Fe, 16% O and 10% Y). The lowest vibration that adds 0.1 or more is at 137 cm⁻¹ (74% Y and 19% Fe), and adds 2.10. The polar vibrations' mean frequency, weighted by what each adds and taken over inverse squares, is 242 cm⁻¹.", "Optical vibrations at Γ, without the longitudinal shift, run from 92 to 709 cm⁻¹, and number 237. The lowest one's kinetic energy is 49% Y, 39% Fe and 12% O, and the highest one's 84% O and 16% Fe. With the field that a long polar wave brings, the polar vibrations reach 662 cm⁻¹ at most, so the highest frequency is still the 709 of one that isn't polar."], "on_the_method": {"caveats": ["This tool's values are printed only as calculated, and are too unsure to count as results.", "In LDA, whose gaps are usually too narrow, the least direct gap is only 0.14 eV, so the index and the figures that follow from it may be too large."]}}, "run_times": {"this_calculation": ["Our DFT code, LDA DFPT Γ-point phonons, permittivity and Born charges with their ground state (80 atoms, 4×4×4 k-mesh, spin-polarised): 3.2 h on 32 vCPUs (AMD EPYC)."]}}